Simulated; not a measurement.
{"formula": "Sc2CuSi2", "space_group": "C2/m", "property": "Bader charges", "method": {"name": "r²SCAN, with Bader's analysis of the density", "program": "our DFT code", "known_error": "In our tests on over 100 crystals, our DFT code's and VASP's mean charges of an element differed by 0.01 e in the median, and by about 0.3 e at most, in perchlorates, where our DFT code's match a calculation with all the electrons."}, "notes": ["Sites are numbered by element in the order of the structure's list, and are given only where an element's atoms differ by 0.05 e or more.", "A Bader charge is not an oxidation state: in a salt it's usually smaller, and in an alloy it also counts how the atoms share the space.", "Our own script averages the atoms' charges, and gives any maximum of the density on a bond between two like atoms of a non-metal or metalloid to those atoms.", "Electrons between the atoms, as in an electride, count as an atom's unless the density has a maximum there."], "caution": "The crystal's structure or ground state is in some doubt; see the notes after the results.", "structure": {"cell": {"a": 9.858, "b": 3.997, "c": 9.504, "beta": 118.02}, "sites": [["Sc", "4i", 0.0026, 0, 0.3244], ["Sc", "4i", 0.1856, 0, 0.0997], ["Cu", "4i", 0.278, 0, 0.6425], ["Si", "4i", 0.3612, 0, 0.4311], ["Si", "4i", 0.4794, 0, 0.1159]], "relaxed_in": "r²SCAN", "starting_structure": "a calculated one from the Alexandria database"}, "values": {"mean_charges_e": {"Sc": 1.5, "Cu": -0.62, "Si": -1.19}, "charges_of_unlike_sites_e": {"Si1": -0.81, "Si2": -1.57}, "mean_basin_volumes_Å3": {"Sc": 11.6, "Cu": 15.6, "Si": 22.0}}, "ground_state": {"method": "r²SCAN", "program": "our DFT code", "energy_above_hull_meV_per_atom": 21, "magnetic_order": "ferromagnetic", "kind_of_order_is_decided_in_this_method": false}, "notes_on_the_results": {"notes": ["The remaining notes are on the crystal's structure and ground state.", "The magnetic order is undecided, since a rougher run with opposed spins, which are slight within the atomic spheres, ended near or below parallel spins and wasn't followed up. DFT often gives a metal weak moments that the real one lacks, so this one's may not be real."]}, "run_times": {"this_property": ["Our DFT code, r²SCAN single point with Bader charges (10 atoms, 540 k-points, spin-polarised): 40 s on 16 vCPUs (AMD EPYC)."]}}